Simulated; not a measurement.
{"material": "amorphous Y₂O₃ on Ge", "family": "amorphous insulators on silicon, germanium and other cubic channels", "design": {"channel": "Ge", "host": "Y", "guest": null, "share": 0.3, "nitrogen": 0}, "what": "one periodic stack of amorphous Y₂O₃ and Ge(001), with two interfaces", "formula": "Y48Ge88O88", "method": "A stack is periodic, with two abrupt interfaces on Ge(001), and has no native oxide, interlayer, hydrogen or fixed charge. The insulator has just enough extra anions to take the electrons of the faces' cut bonds. The insulator was melted and quenched between the faces by the learned potential PET-MAD, with every mass set to 25 u, under restraints that keep the channel whole, its back bonds free of anions, the anions apart and the film unpolarised. Then r²SCAN relaxed it for up to about eight steps at one k-point, with the channel's inner planes held, and lined up the two sides by the potentials at their atoms. The insulator's edges are medians over 6 cells of the glass alone, which PET-MAD quenched and r²SCAN relaxed. They are from PBE0 with 1/ε∞ of exact exchange, in one snapshot of PET-MAD's zero-point and 300 K vibrations. The channel's edges are HSE06's at r²SCAN's lattice, with the valence edge raised as spin–orbit coupling raises r²SCAN's. The code is our DFT code, but for the channel's lattice and spin–orbit shift and the glass's ε∞, which are VASP's.", "check_against_measurements": {"summary": "This method failed its check, against internal photoemission from one group on 12 channels and photoemission from seven groups on silicon. Between channels, a change in the insulator's conduction edge over the channel's valence edge was 0.68 eV off (root mean square), where 0.5 was allowed and predicting no change gives 0.70. A change of insulator was 0.69 eV off for electrons, against 0.64, and 0.87 for holes, against 0.92. Without silica, both were about twice as far off as predicting no change. Against internal photoemission, the conduction edges of insulators other than silica lay 0.5 eV too low on silicon, on average, and 0.5 eV too high on germanium. Barriers for holes were 0.7 eV too high on average, and Al₂O₃'s and HfO₂'s on silicon 0.9 to 2.3 eV too high. Nine of the alloy channels weren't compared, SiGe among them. The channel's gap, which the barrier for electrons subtracts, is unchecked, as are the density, the permittivity and the bonds.", "properties": {}}, "caveats": ["The potential feels no long-range field, and it sets where the ions near the interface end up, and so the interface's dipole. Melting eight pairs again in r²SCAN moved their mean barriers by up to 0.7 eV, and the standard errors leave that out.", "A stack has a gap if r²SCAN gives it over 0.3 eV at its one k-point. The others are averaged in, and the mean is unsound if they are the majority.", "By our own rule, a cell is partly crystallised if its cations' strongest Bragg peak is over half a perfect crystal's. Glassy ones have 0.15 to 0.4 of it, and some lie between.", "The hybrid's gaps of these glasses can miss those of real films by about 2 eV either way. Silica's is 9.9 eV against a measured 8.9 (Afanas'ev and Stesmans, 2000)."], "this_stack": {"electron_barrier_ev": 2.439, "hole_barrier_ev": 2.406, "r2scan_gap_at_one_k_point_ev": 0.795}, "mean_of_all_stacks": {"electron_barrier_ev": 2.409, "hole_barrier_ev": 2.436, "percent_with_a_gap": 90.0}, "partly_crystallised": false, "strongest_bragg_peak_of_the_cations": 0.346, "mean_atom_of_the_channel_faces": {"bonds_to_insulator_anions": 2.0, "bonds_to_insulator_cations": 0.0, "bonds_along_the_face": 0.0, "share_with_under_four_bonds": 0.0}, "largest_force_left_ev_angstrom": 0.213, "quench_ps": 13.8, "structure_from_learned_potential": {"lattice_angstrom": [[11.361, 0.0, 0.0], [0.0, 11.361, 0.0], [0.0, 0.0, 32.48]], "sites_fractional": [["Ge", 0.9831, 0.9849, 0.4389], ["Ge", 0.2551, 0.2791, 0.4401], ["Ge", 0.023, 0.5234, 0.4345], ["Ge", 0.2208, 0.7399, 0.4475], ["Ge", 0.5283, 0.0001, 0.4429], ["Ge", 0.7227, 0.2264, 0.4399], ["Ge", 0.4813, 0.4701, 0.4325], ["Ge", 0.7748, 0.7699, 0.4377], ["Ge", 0.1284, 0.3824, 0.3912], ["Ge", 0.3719, 0.1185, 0.4023], ["Ge", 0.1198, 0.8693, 0.3962], ["Ge", 0.3677, 0.6301, 0.399], ["Ge", 0.6193, 0.3593, 0.3911], ["Ge", 0.8735, 0.1274, 0.3963], ["Ge", 0.6298, 0.8738, 0.3931], ["Ge", 0.8787, 0.6286, 0.3928], ["Ge", 0.9994, 0.2504, 0.3514], ["Ge", 0.249, 0.9983, 0.3541], ["Ge", 0.0007, 0.7508, 0.3491], ["Ge", 0.2543, 0.5073, 0.3499], ["Ge", 0.4901, 0.2376, 0.3505], ["Ge", 0.7527, 0.0024, 0.3503], ["Ge", 0.498, 0.7475, 0.3524], ["Ge", 0.7477, 0.4975, 0.3516], ["Ge", 0.125, 0.125, 0.3061], ["Ge", 0.375, 0.375, 0.3061], ["Ge", 0.125, 0.625, 0.3061], ["Ge", 0.375, 0.875, 0.3061], ["Ge", 0.625, 0.125, 0.3061], ["Ge", 0.875, 0.375, 0.3061], ["Ge", 0.625, 0.625, 0.3061], ["Ge", 0.875, 0.875, 0.3061], ["Ge", 0.0, 0.0, 0.2623], ["Ge", 0.25, 0.25, 0.2623], ["Ge", 0.0, 0.5, 0.2623], ["Ge", 0.25, 0.75, 0.2623], ["Ge", 0.5, 0.0, 0.2623], ["Ge", 0.75, 0.25, 0.2623], ["Ge", 0.5, 0.5, 0.2623], ["Ge", 0.75, 0.75, 0.2623], ["Ge", 0.125, 0.375, 0.2186], ["Ge", 0.375, 0.125, 0.2186], ["Ge", 0.125, 0.875, 0.2186], ["Ge", 0.375, 0.625, 0.2186], ["Ge", 0.625, 0.375, 0.2186], ["Ge", 0.875, 0.125, 0.2186], ["Ge", 0.625, 0.875, 0.2186], ["Ge", 0.875, 0.625, 0.2186], ["Ge", 0.0, 0.25, 0.1749], ["Ge", 0.25, 0.0, 0.1749], ["Ge", 0.0, 0.75, 0.1749], ["Ge", 0.25, 0.5, 0.1749], ["Ge", 0.5, 0.25, 0.1749], ["Ge", 0.75, 0.0, 0.1749], ["Ge", 0.5, 0.75, 0.1749], ["Ge", 0.75, 0.5, 0.1749], ["Ge", 0.125, 0.125, 0.1312], ["Ge", 0.375, 0.375, 0.1312], ["Ge", 0.125, 0.625, 0.1312], ["Ge", 0.375, 0.875, 0.1312], ["Ge", 0.625, 0.125, 0.1312], ["Ge", 0.875, 0.375, 0.1312], ["Ge", 0.625, 0.625, 0.1312], ["Ge", 0.875, 0.875, 0.1312], ["Ge", 0.9981, 0.0029, 0.0834], ["Ge", 0.2526, 0.249, 0.0856], ["Ge", 0.0043, 0.4995, 0.089], ["Ge", 0.2442, 0.7559, 0.0866], ["Ge", 0.5105, 0.9931, 0.0853], ["Ge", 0.7546, 0.2439, 0.088], ["Ge", 0.5007, 0.4995, 0.0875], ["Ge", 0.7517, 0.753, 0.0833], ["Ge", 0.1283, 0.3828, 0.0434], ["Ge", 0.3834, 0.1201, 0.0446], ["Ge", 0.123, 0.8801, 0.038], ["Ge", 0.3793, 0.6345, 0.0464], ["Ge", 0.6253, 0.3642, 0.0473], ["Ge", 0.8799, 0.1361, 0.0379], ["Ge", 0.6382, 0.8822, 0.033], ["Ge", 0.8921, 0.6282, 0.0445], ["Ge", 0.9874, 0.2906, 0.9962], ["Ge", 0.2739, 0.9915, 0.9985], ["Ge", 0.0252, 0.7291, 0.9927], ["Ge", 0.2423, 0.5254, 0.0022], ["Ge", 0.5193, 0.2291, 0.0001], ["Ge", 0.7468, 0.0414, 0.9858], ["Ge", 0.4755, 0.7709, 0.997], ["Ge", 0.771, 0.4797, 0.0116], ["O", 0.3412, 0.7502, 0.6438], ["O", 0.8848, 0.8662, 0.8511], ["Y", 0.8011, 0.7281, 0.812], ["Y", 0.9622, 0.1335, 0.7046], ["O", 0.1246, 0.6321, 0.6088], ["O", 0.634, 0.793, 0.6457], ["O", 0.822, 0.8537, 0.5811], ["O", 0.0833, 0.3131, 0.5773], ["Y", 0.7009, 0.6822, 0.5967], ["O", 0.9502, 0.7356, 0.9454], ["O", 0.0417, 0.1956, 0.8001], ["Y", 0.9419, 0.1716, 0.8967], ["O", 0.5154, 0.0454, 0.7753], ["O", 0.3479, 0.358, 0.5921], ["O", 0.1963, 0.361, 0.8684], ["O", 0.8747, 0.631, 0.6169], ["O", 0.8138, 0.5305, 0.7084], ["O", 0.5958, 0.8125, 0.5548], ["O", 0.1544, 0.6423, 0.9779], ["Y", 0.996, 0.8356, 0.723], ["Y", 0.8563, 0.2419, 0.7929], ["O", 0.4549, 0.3058, 0.9587], ["Y", 0.7574, 0.4936, 0.5], ["O", 0.5099, 0.0091, 0.6231], ["Y", 0.5061, 0.1658, 0.6676], ["O", 0.8964, 0.33, 0.6378], ["O", 0.1711, 0.6182, 0.8621], ["Y", 0.27, 0.9844, 0.891], ["O", 0.6405, 0.8609, 0.8208], ["O", 0.1138, 0.8328, 0.6659], ["O", 0.8728, 0.3931, 0.9803], ["O", 0.6221, 0.134, 0.9752], ["Y", 0.9821, 0.149, 0.6042], ["Y", 0.7412, 0.4491, 0.8414], ["O", 0.6499, 0.6062, 0.8122], ["O", 0.9034, 0.2975, 0.7276], ["O", 0.1658, 0.4833, 0.7874], ["O", 0.1708, 0.8309, 0.9106], ["O", 0.4731, 0.6826, 0.952], ["O", 0.8563, 0.4122, 0.5506], ["O", 0.3327, 0.1697, 0.8832], ["O", 0.5464, 0.3236, 0.5392], ["O", 0.407, 0.8377, 0.876], ["O", 0.6511, 0.5241, 0.895], ["Y", 0.5242, 0.4465, 0.5925], ["Y", 0.2224, 0.965, 0.6369], ["O", 0.8643, 0.8911, 0.4604], ["O", 0.6226, 0.2789, 0.6223], ["Y", 0.2145, 0.1956, 0.829], ["O", 0.8095, 0.0418, 0.9354], ["O", 0.6055, 0.2716, 0.7144], ["Y", 0.7402, 0.6998, 0.6937], ["O", 0.5787, 0.7619, 0.7295], ["Y", 0.431, 0.892, 0.808], ["Y", 0.5142, 0.4913, 0.9417], ["Y", 0.6831, 0.9565, 0.7533], ["O", 0.6927, 0.7764, 0.9006], ["Y", 0.7344, 0.376, 0.6732], ["Y", 0.2629, 0.2731, 0.9302], ["O", 0.3194, 0.8459, 0.7536], ["Y", 0.2853, 0.7053, 0.5805], ["O", 0.0606, 0.8048, 0.803], ["Y", 0.5311, 0.6835, 0.5118], ["O", 0.6476, 0.5628, 0.5485], ["O", 0.8402, 0.0957, 0.8456], ["O", 0.5229, 0.9125, 0.4875], ["O", 0.8694, 0.8315, 0.671], ["Y", 0.3179, 0.489, 0.8364], ["Y", 0.2159, 0.3141, 0.6381], ["Y", 0.3588, 0.2895, 0.5306], ["Y", 0.4769, 0.859, 0.6789], ["O", 0.8955, 0.6089, 0.8652], ["O", 0.2501, 0.8009, 0.4964], ["Y", 0.7903, 0.6367, 0.9244], ["O", 0.0815, 0.0049, 0.7395], ["O", 0.3796, 0.3703, 0.4597], ["Y", 0.4803, 0.9799, 0.5592], ["Y", 0.5244, 0.2455, 0.7735], ["O", 0.6396, 0.5328, 0.641], ["Y", 0.0345, 0.7592, 0.8739], ["O", 0.6738, 0.2976, 0.8105], ["O", 0.0811, 0.9734, 0.5854], ["O", 0.0599, 0.0362, 0.4812], ["O", 0.3522, 0.0173, 0.6852], ["O", 0.9471, 0.4604, 0.4754], ["O", 0.0887, 0.0705, 0.8711], ["Y", 0.5464, 0.6938, 0.8659], ["Y", 0.2091, 0.6967, 0.779], ["O", 0.1838, 0.2747, 0.4883], ["Y", 0.2017, 0.6459, 0.6756], ["O", 0.3108, 0.2215, 0.7698], ["O", 0.8488, 0.0608, 0.7588], ["Y", 0.9776, 0.7933, 0.6166], ["O", 0.2488, 0.0781, 0.955], ["O", 0.4154, 0.5963, 0.5553], ["O", 0.6235, 0.0039, 0.6929], ["O", 0.6672, 0.0518, 0.5604], ["O", 0.2741, 0.0049, 0.8187], ["O", 0.8982, 0.4608, 0.7953], ["Y", 0.2723, 0.0349, 0.7457], ["Y", 0.9894, 0.2959, 0.516], ["Y", 0.7108, 0.2384, 0.5587], ["O", 0.3412, 0.1016, 0.533], ["O", 0.1237, 0.6206, 0.4598], ["O", 0.1453, 0.4449, 0.6843], ["O", 0.8975, 0.3371, 0.8667], ["O", 0.0573, 0.256, 0.9494], ["O", 0.6365, 0.1069, 0.4604], ["Y", 0.7149, 0.9673, 0.632], ["O", 0.3635, 0.8721, 0.9781], ["Y", 0.1911, 0.979, 0.528], ["O", 0.3301, 0.5898, 0.7261], ["Y", 0.7468, 0.9125, 0.5254], ["Y", 0.5006, 0.6064, 0.7611], ["Y", 0.9967, 0.0026, 0.8108], ["Y", 0.2865, 0.3969, 0.7349], ["Y", 0.7353, 0.9534, 0.8748], ["O", 0.4349, 0.4276, 0.7835], ["O", 0.3556, 0.2901, 0.6822], ["O", 0.6827, 0.5562, 0.9758], ["O", 0.306, 0.8942, 0.5756], ["Y", 0.2893, 0.6871, 0.9176], ["O", 0.4169, 0.5561, 0.8873], ["O", 0.0762, 0.662, 0.7282], ["O", 0.767, 0.297, 0.4852], ["Y", 0.9672, 0.4694, 0.6023], ["O", 0.126, 0.1426, 0.6533], ["O", 0.3967, 0.6745, 0.8105], ["O", 0.5773, 0.5358, 0.4677], ["Y", 0.9781, 0.4766, 0.734], ["O", 0.7345, 0.7148, 0.4869], ["O", 0.8639, 0.0794, 0.6504], ["O", 0.8187, 0.7946, 0.7515], ["O", 0.2993, 0.4794, 0.9541], ["Y", 0.0341, 0.4641, 0.8442], ["O", 0.8914, 0.1601, 0.5458]]}, "structure_after_r2scan": {"lattice_angstrom": [[11.361, 0.0, 0.0], [0.0, 11.361, 0.0], [0.0, 0.0, 32.48]], "sites_fractional": [["Ge", 0.9807, 0.9904, 0.4389], ["Ge", 0.2561, 0.28, 0.4402], ["Ge", 0.0224, 0.5205, 0.4365], ["Ge", 0.2156, 0.742, 0.4447], ["Ge", 0.5256, 0.0011, 0.4419], ["Ge", 0.7205, 0.2234, 0.437], ["Ge", 0.4814, 0.4721, 0.4332], ["Ge", 0.7785, 0.7732, 0.4383], ["Ge", 0.1276, 0.3825, 0.3919], ["Ge", 0.3713, 0.1203, 0.4022], ["Ge", 0.1163, 0.873, 0.3954], ["Ge", 0.3678, 0.6317, 0.3995], ["Ge", 0.6158, 0.3609, 0.3907], ["Ge", 0.8719, 0.1271, 0.3945], ["Ge", 0.6302, 0.8741, 0.3937], ["Ge", 0.88, 0.6286, 0.3942], ["Ge", 0.0002, 0.2507, 0.3505], ["Ge", 0.2489, 0.9994, 0.353], ["Ge", 0.9994, 0.7499, 0.3488], ["Ge", 0.2541, 0.5072, 0.3499], ["Ge", 0.4891, 0.2379, 0.3497], ["Ge", 0.7519, 0.0005, 0.3494], ["Ge", 0.4988, 0.7477, 0.3519], ["Ge", 0.7481, 0.4981, 0.3516], ["Ge", 0.125, 0.125, 0.3061], ["Ge", 0.375, 0.375, 0.3061], ["Ge", 0.125, 0.625, 0.3061], ["Ge", 0.375, 0.875, 0.3061], ["Ge", 0.625, 0.125, 0.3061], ["Ge", 0.875, 0.375, 0.3061], ["Ge", 0.625, 0.625, 0.3061], ["Ge", 0.875, 0.875, 0.3061], ["Ge", 0.0, 0.0, 0.2623], ["Ge", 0.25, 0.25, 0.2623], ["Ge", 0.0, 0.5, 0.2623], ["Ge", 0.25, 0.75, 0.2623], ["Ge", 0.5, 0.0, 0.2623], ["Ge", 0.75, 0.25, 0.2623], ["Ge", 0.5, 0.5, 0.2623], ["Ge", 0.75, 0.75, 0.2623], ["Ge", 0.125, 0.375, 0.2186], ["Ge", 0.375, 0.125, 0.2186], ["Ge", 0.125, 0.875, 0.2186], ["Ge", 0.375, 0.625, 0.2186], ["Ge", 0.625, 0.375, 0.2186], ["Ge", 0.875, 0.125, 0.2186], ["Ge", 0.625, 0.875, 0.2186], ["Ge", 0.875, 0.625, 0.2186], ["Ge", 0.0, 0.25, 0.1749], ["Ge", 0.25, 0.0, 0.1749], ["Ge", 0.0, 0.75, 0.1749], ["Ge", 0.25, 0.5, 0.1749], ["Ge", 0.5, 0.25, 0.1749], ["Ge", 0.75, 0.0, 0.1749], ["Ge", 0.5, 0.75, 0.1749], ["Ge", 0.75, 0.5, 0.1749], ["Ge", 0.125, 0.125, 0.1312], ["Ge", 0.375, 0.375, 0.1312], ["Ge", 0.125, 0.625, 0.1312], ["Ge", 0.375, 0.875, 0.1312], ["Ge", 0.625, 0.125, 0.1312], ["Ge", 0.875, 0.375, 0.1312], ["Ge", 0.625, 0.625, 0.1312], ["Ge", 0.875, 0.875, 0.1312], ["Ge", 0.9975, 0.0021, 0.0839], ["Ge", 0.2509, 0.2496, 0.0861], ["Ge", 0.0032, 0.4992, 0.0889], ["Ge", 0.2426, 0.7557, 0.0868], ["Ge", 0.5089, 0.9943, 0.0853], ["Ge", 0.7534, 0.2434, 0.088], ["Ge", 0.4994, 0.4999, 0.0879], ["Ge", 0.7505, 0.7528, 0.0837], ["Ge", 0.1257, 0.3806, 0.0427], ["Ge", 0.38, 0.1209, 0.0446], ["Ge", 0.1204, 0.8788, 0.0377], ["Ge", 0.3736, 0.6305, 0.0465], ["Ge", 0.6207, 0.3629, 0.0475], ["Ge", 0.8778, 0.1332, 0.0377], ["Ge", 0.634, 0.8801, 0.0326], ["Ge", 0.8862, 0.6244, 0.0444], ["Ge", 0.9832, 0.2872, 0.9959], ["Ge", 0.2708, 0.9914, 0.9984], ["Ge", 0.0207, 0.7253, 0.9937], ["Ge", 0.2371, 0.5241, 0.0012], ["Ge", 0.5145, 0.2298, 0.9996], ["Ge", 0.7418, 0.0413, 0.9858], ["Ge", 0.4678, 0.768, 0.9984], ["Ge", 0.7662, 0.4749, 0.0113], ["O", 0.3351, 0.7508, 0.6426], ["O", 0.87, 0.8492, 0.8492], ["Y", 0.8267, 0.7012, 0.8044], ["Y", 0.9623, 0.128, 0.7099], ["O", 0.1299, 0.6191, 0.6088], ["O", 0.6282, 0.7973, 0.6437], ["O", 0.83, 0.8793, 0.5835], ["O", 0.0658, 0.2974, 0.5767], ["Y", 0.7167, 0.6997, 0.5925], ["O", 0.9415, 0.7346, 0.9475], ["O", 0.0331, 0.1743, 0.7898], ["Y", 0.9294, 0.1664, 0.8957], ["O", 0.5003, 0.0401, 0.7757], ["O", 0.3409, 0.3719, 0.5905], ["O", 0.1834, 0.3586, 0.8672], ["O", 0.8918, 0.6288, 0.5823], ["O", 0.8136, 0.5215, 0.7044], ["O", 0.6138, 0.8278, 0.5513], ["O", 0.1494, 0.6411, 0.9778], ["Y", 0.976, 0.8252, 0.7107], ["Y", 0.841, 0.2235, 0.7935], ["O", 0.4501, 0.3024, 0.9573], ["Y", 0.7583, 0.4913, 0.501], ["O", 0.489, 0.0054, 0.6246], ["Y", 0.4901, 0.1639, 0.6701], ["O", 0.855, 0.3082, 0.6284], ["O", 0.1637, 0.6167, 0.8636], ["Y", 0.2547, 0.985, 0.89], ["O", 0.6176, 0.8594, 0.8221], ["O", 0.1081, 0.8299, 0.6591], ["O", 0.8668, 0.3869, 0.9804], ["O", 0.6184, 0.1344, 0.9761], ["Y", 0.9756, 0.1304, 0.6056], ["Y", 0.7347, 0.4502, 0.8403], ["O", 0.6491, 0.6067, 0.81], ["O", 0.8858, 0.2955, 0.728], ["O", 0.1555, 0.4804, 0.7868], ["O", 0.1596, 0.8321, 0.9125], ["O", 0.4648, 0.6784, 0.9541], ["O", 0.8454, 0.3878, 0.5483], ["O", 0.3193, 0.1687, 0.8809], ["O", 0.5541, 0.333, 0.5433], ["O", 0.3895, 0.8337, 0.8762], ["O", 0.6449, 0.5251, 0.8933], ["Y", 0.5226, 0.4646, 0.5921], ["Y", 0.2254, 0.9626, 0.6339], ["O", 0.8642, 0.8959, 0.4614], ["O", 0.6019, 0.2826, 0.6284], ["Y", 0.1961, 0.1932, 0.8271], ["O", 0.8, 0.0386, 0.9349], ["O", 0.5888, 0.2693, 0.7176], ["Y", 0.7179, 0.6811, 0.6904], ["O", 0.5635, 0.7574, 0.7284], ["Y", 0.4151, 0.8882, 0.8085], ["Y", 0.5066, 0.4897, 0.9405], ["Y", 0.6672, 0.9431, 0.7542], ["O", 0.6761, 0.7768, 0.9042], ["Y", 0.7245, 0.3648, 0.6764], ["Y", 0.2537, 0.2718, 0.9288], ["O", 0.3033, 0.8413, 0.7546], ["Y", 0.2845, 0.7032, 0.5792], ["O", 0.0398, 0.7811, 0.8055], ["Y", 0.5444, 0.6947, 0.5105], ["O", 0.6508, 0.5708, 0.5493], ["O", 0.8324, 0.0846, 0.845], ["O", 0.4992, 0.9154, 0.4854], ["O", 0.8669, 0.763, 0.6589], ["Y", 0.3084, 0.4896, 0.8368], ["Y", 0.2077, 0.3155, 0.636], ["Y", 0.3657, 0.2943, 0.531], ["Y", 0.4689, 0.8588, 0.6777], ["O", 0.8907, 0.5995, 0.8706], ["O", 0.2368, 0.8125, 0.4921], ["Y", 0.7785, 0.6386, 0.9258], ["O", 0.0664, 0.9807, 0.7384], ["O", 0.3799, 0.3715, 0.46], ["Y", 0.4821, 0.9798, 0.5589], ["Y", 0.5101, 0.2398, 0.7764], ["O", 0.6503, 0.5419, 0.6402], ["Y", 0.0233, 0.7533, 0.8771], ["O", 0.6654, 0.2966, 0.8108], ["O", 0.0846, 0.9741, 0.5819], ["O", 0.0442, 0.0522, 0.4829], ["O", 0.3402, 0.0133, 0.6867], ["O", 0.9545, 0.4563, 0.479], ["O", 0.0741, 0.0694, 0.869], ["Y", 0.5459, 0.6925, 0.863], ["Y", 0.1939, 0.693, 0.7774], ["O", 0.1867, 0.2691, 0.4885], ["Y", 0.1964, 0.6422, 0.6737], ["O", 0.2998, 0.2168, 0.7694], ["O", 0.8335, 0.0497, 0.7598], ["Y", 0.9861, 0.782, 0.6067], ["O", 0.2437, 0.077, 0.9548], ["O", 0.4233, 0.6091, 0.5541], ["O", 0.6141, 0.0025, 0.6938], ["O", 0.66, 0.065, 0.5692], ["O", 0.2552, 0.0008, 0.8183], ["O", 0.891, 0.506, 0.7945], ["Y", 0.2553, 0.0277, 0.7458], ["Y", 0.9778, 0.2725, 0.5125], ["Y", 0.7115, 0.2515, 0.5715], ["O", 0.3446, 0.1075, 0.5356], ["O", 0.1249, 0.6204, 0.459], ["O", 0.133, 0.4379, 0.6846], ["O", 0.8949, 0.3265, 0.8573], ["O", 0.0473, 0.2515, 0.9481], ["O", 0.6378, 0.1037, 0.4604], ["Y", 0.7037, 0.9712, 0.6333], ["O", 0.3598, 0.8712, 0.9788], ["Y", 0.1957, 0.9854, 0.5252], ["O", 0.3225, 0.5832, 0.7246], ["Y", 0.7755, 0.9648, 0.5297], ["Y", 0.4883, 0.6031, 0.7612], ["Y", 0.9848, 0.9854, 0.8082], ["Y", 0.2773, 0.3921, 0.7345], ["Y", 0.7249, 0.9412, 0.873], ["O", 0.4232, 0.4246, 0.7845], ["O", 0.3414, 0.2885, 0.6811], ["O", 0.6759, 0.5459, 0.9748], ["O", 0.3054, 0.8911, 0.572], ["Y", 0.2883, 0.6952, 0.9162], ["O", 0.4118, 0.5575, 0.8865], ["O", 0.0675, 0.6621, 0.7253], ["O", 0.7807, 0.2939, 0.4795], ["Y", 0.952, 0.4543, 0.5974], ["O", 0.1195, 0.142, 0.6527], ["O", 0.3851, 0.6706, 0.81], ["O", 0.5756, 0.5317, 0.4699], ["Y", 0.9733, 0.4735, 0.7329], ["O", 0.7392, 0.702, 0.4839], ["O", 0.8733, 0.05, 0.6574], ["O", 0.808, 0.7892, 0.7458], ["O", 0.2934, 0.4735, 0.954], ["Y", 0.027, 0.4687, 0.8438], ["O", 0.875, 0.1347, 0.5458]]}, "definitions": "The barrier for holes is the channel's valence edge less the insulator's, and that for electrons is the insulator's conduction edge less the channel's. By our own rule, the glass's valence edge passes over one filled level for every 20 anions, which in oxides usually puts it 0.2 to 0.7 eV under the highest, and with nitrogen can put it further. Its conduction edge passes over up to as many empty levels that are spread over fewer than ten atoms.", "run_times": ["r²SCAN and HSE06 on the channel's crystal in our DFT code (8 atoms): 44 s on 16 vCPUs (Intel Xeon).", "melt, quench and vibrations of the glass with PET-MAD, 6 runs (100 atoms): 794 to 1,457 s each on 4 vCPUs (AMD EPYC, Intel Xeon).", "r²SCAN relaxation of the glass in our DFT code, 6 runs (100 atoms): 71 to 793 s each on 16 vCPUs (AMD EPYC, Intel Xeon).", "levels of the glass in our DFT code, once with HSE06 and twice with dielectric-dependent PBE0, 6 runs (100 atoms): 268 to 374 s each on 16 vCPUs (AMD EPYC, Intel Xeon).", "melt and quench of the insulator on the channel with PET-MAD, 10 runs (224 atoms): 803 to 1,233 s each on 16 vCPUs (AMD EPYC, Intel Xeon).", "r²SCAN relaxation of the stack in our DFT code, 10 runs (224 atoms): 229 to 606 s each on 16 vCPUs (AMD EPYC, Intel Xeon)."]}